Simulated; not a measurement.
{"formula": "LaPd6Zn", "space_group": "P4/mmm", "property": "Bader charges", "method": {"name": "r²SCAN, with Bader's analysis of the density", "program": "our DFT code", "known_error": "In our tests on over 100 crystals, our DFT code's and VASP's mean charges of an element differed by 0.01 e in the median, and by about 0.3 e at most, in perchlorates, where our DFT code's match a calculation with all the electrons."}, "notes": ["Sites are numbered by element in the order of the structure's list, and are given only where an element's atoms differ by 0.05 e or more.", "A Bader charge is not an oxidation state: in a salt it's usually smaller, and in an alloy it also counts how the atoms share the space.", "Our own script averages the atoms' charges, and gives any maximum of the density on a bond between two like atoms of a non-metal or metalloid to those atoms.", "Electrons between the atoms, as in an electride, count as an atom's unless the density has a maximum there."], "values": {"mean_charges_e": {"La": 1.48, "Pd": -0.34, "Zn": 0.55}, "charges_of_unlike_sites_e": {"Pd1": -0.48, "Pd2": -0.14, "Pd3": -0.35}, "mean_basin_volumes_Å3": {"La": 17.9, "Pd": 17.3, "Zn": 11.6}}, "structure": {"cell": {"a": 4.165, "c": 7.668}, "sites": [["La", "1a", 0, 0, 0], ["Pd", "1c", 0.5, 0.5, 0], ["Pd", "1d", 0.5, 0.5, 0.5], ["Pd", "4i", 0, 0.5, 0.2766], ["Zn", "1b", 0, 0, 0.5]], "relaxed_in": "r²SCAN", "starting_structure": "a calculated one from the Alexandria database"}, "ground_state": {"method": "r²SCAN", "program": "our DFT code", "energy_above_hull_meV_per_atom": 64, "magnetic_order": "none"}, "run_times": {"this_property": ["Our DFT code, r²SCAN single point with Bader charges (8 atoms, 648 k-points): 14 s on 4 vCPUs (AMD EPYC)."]}}